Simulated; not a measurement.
{"formula": "La3Ir5Al6", "space_group": "Pmmn", "property": "orbital make-up of the electronic states", "method": {"name": "r²SCAN, with Löwdin's projections of the states", "program": "our DFT code", "known_error": "In our tests on 61 crystals, our DFT code and VASP agreed within 0.05 eV on a centre and 1 point on a share nine times in ten, but another choice of orbitals often changes a share by 10 to 60% of itself, and typically moves a centre by 0.1 eV, or by 0.3 for an early metal's d and 0.7 for a metal's p."}, "notes": ["Our DFT code projects the states on free atoms' orbitals, made orthogonal by Löwdin's method, and our own script averages over energy, so counts and shares are approximate.", "A shell's centre is the mean energy of the middle 80% of its filled states, over all its element's atoms, and its marks are the means around their 10% and 90% points. Its count includes its share of the bonds, so a formally empty shell has one too.", "Energies are from the Fermi level, and states are counted down to −12 eV, or −17 for La 5d and Al 3p. A shell may have gaps between its marks, so its centre is a mean and needn't be a level. Weight in a distant band can pull a mark far out, and the centre too.", "Densities of states are of both spins, and are converged to about 5%, except beside narrow peaks and in dips. Those at the Fermi level are averaged over about 0.1 eV, so beside a steep edge they take in its tail.", "The rest of the states lies in shells that aren't named, such as most elements' outer s, or in no orbital, as between the atoms. Most metals' empty p shells aren't projected on, so their neighbours' counts and shares take in part of that weight.", "The d shell of La is wide enough to take in part of the neighbours' states, so its weight in the filled states and at the Fermi level can be too high.", "The f shell of La is empty in the free atom, so its count is mixed in from other states, and its weight in the filled states and at the Fermi level depends much on the projection.", "These states are calculated without spin–orbit coupling, which would split Ir 5d."], "structure": {"origin_choice": 2, "cell": {"a": 4.139, "b": 12.833, "c": 9.917}, "sites": [["La", "2a", 0.25, 0.25, 0.2274], ["La", "4e", 0.25, 0.5545, 0.255], ["Ir", "2a", 0.25, 0.25, 0.6978], ["Ir", "4e", 0.25, 0.1383, 0.955], ["Ir", "4e", 0.25, 0.596, 0.6294], ["Al", "2b", 0.25, 0.75, 0.0761], ["Al", "2b", 0.25, 0.75, 0.4638], ["Al", "4e", 0.25, 0.0986, 0.5151], ["Al", "4e", 0.25, 0.5631, 0.9285]], "relaxed_in": "r²SCAN", "starting_structure": "a calculated one from the Alexandria database"}, "values": {"filled_shells": {"La 5d": {"electrons_per_atom": 2.3, "centre_eV": -2.91, "lower_mark_eV": -6.2, "upper_mark_eV": -0.4}, "La 4f": {"electrons_per_atom": 0.2, "centre_eV": -1.98, "lower_mark_eV": -4.2, "upper_mark_eV": -0.3}, "Ir 5d": {"electrons_per_atom": 8.1, "centre_eV": -2.73, "lower_mark_eV": -4.5, "upper_mark_eV": -1.3}, "Al 3p": {"electrons_per_atom": 2.0, "centre_eV": -3.59, "lower_mark_eV": -8.5, "upper_mark_eV": -0.6}}, "states_at_the_fermi_level_per_eV_per_atom": 0.49, "mean_states_per_eV_per_atom_in_ranges_from_the_fermi_level": {"−1.5 to 0 eV": 0.51, "−0.3 to 0 eV": 0.51, "0 to 0.3 eV": 0.49, "0 to 1.5 eV": 0.47}, "shares_at_the_fermi_level_percent": {"Al 3p": 32, "Ir 5d": 26, "La 5d": 24, "La 4f": 3, "the rest": 15}, "states_at_the_fermi_level_per_eV_per_atom_of_its_element": {"La 5d": 0.55, "La 4f": 0.076, "Ir 5d": 0.35, "Al 3p": 0.37}}, "ground_state": {"method": "r²SCAN", "program": "our DFT code", "energy_above_hull_meV_per_atom": 65, "magnetic_order": "none"}, "notes_on_the_results": {"notes": ["Within 1.5 eV of the Fermi level the density of states, per eV and atom and averaged over about 0.1 eV, is highest (0.61) at −1.05 eV. Within 1.5 eV of the Fermi level it is lowest (0.35) at the upper end of that range."]}, "run_times": {"this_property": ["Our DFT code, r²SCAN single point with density of states (28 atoms, 108 k-points, 560-point k-mesh for the density of states): 3.4 min on 16 vCPUs (Intel Xeon)."]}}